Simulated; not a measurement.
{"formula": "MgTiO3", "space_group": "R-3", "property": "point defect", "of": {"defect": "interstitial Mg"}, "method": {"name": "HSE06 supercell at one k-point, with the atoms held where r²SCAN left them after a search in PBEsol, and corrected for its size", "program": "VASP 6.6.1, with our DFT code for the band gap and the permittivities, and pydefect 0.10.1 for the correction", "known_error": "This sort of defect wasn't checked systematically, but donors' levels deeper than 0.1 eV were 0.3 eV from measured ones on average, and anion vacancies' 0.5 eV."}, "notes": ["Charges from +2 to −2 were calculated, in a supercell of 80 atoms whose images lie 10.1 Å apart. There, at one mean-value k-point, away from Γ, VASP relaxed eleven defect structures with PBEsol, and then, with r²SCAN, the best at each charge that the defect held. A relaxation stops, often at its first step in the second functional, once it is predicted to gain under 4 meV more in the first or 8 meV in the second, and that gain is counted. One that runs out of steps may have up to 50 meV left. The size correction (after Kumagai and Oba) uses a static permittivity of 12 to 21 by axis.", "Only its likeliest places were calculated, so a lower one may have been missed.", "The remaining notes are on the crystal's structure and ground state.", "In a wide-gap oxide of Ti, V, Nb, Ta, Mo or W, the gap in r²SCAN is typically 0 to 15% below the measured edge of absorption, by our tests."], "caution": "Some of these results are doubtful; see the notes after them.", "structure": {"cell": {"a": 5.054, "c": 13.879}, "sites": [["Mg", "6c", 0, 0, 0.1454], ["Ti", "6c", 0, 0, 0.356], ["O", "18f", 0.0177, 0.3717, 0.92]], "relaxed_in": "r²SCAN", "starting_structure": "a measured one from the Crystallography Open Database"}, "values": {"stable_charges": null, "transition_levels": null}, "ground_state": {"method": "r²SCAN", "program": "our DFT code", "energy_above_hull_meV_per_atom": 0, "magnetic_order": "none"}, "notes_on_the_results": {"notes": ["VASP then ran HSE06 on four of the defect's structures and on the perfect cell, with the atoms held. Those are the states that were stable in r²SCAN or might become so, and the hybrid hasn't tested any other charge. The valence-band top is the perfect cell's highest level, moved by r²SCAN's step from its k-point to the true top, and the gap of 5.3 eV is HSE06's by our DFT code.", "Its levels in HSE06 aren't settled, since not every run finished soundly.", "Counting from the valence-band top, the study from r²SCAN's energies, in the same gap, has (+2/0) at 4.24 eV; (0/−1) at 4.54 eV. Not all of that study's levels are settled.", "These further numbers aren't settled. By HSE06's own states, at +2, 0 and −1, (+2/0) lies 1.15 eV below the conduction-band bottom, and (0/−1) lies 0.70 eV below the conduction-band bottom."]}, "run_times": {"this_property": ["Our DFT code, r²SCAN single point (10 atoms, 98 k-points): 4 s on 4 vCPUs (AMD EPYC).", "Our DFT code, HSE06 single point with band energies (10 atoms, 4×4×4 k-mesh, bands at 4 k-points): 26 s on 16 vCPUs (AMD EPYC).", "Our DFT code, r²SCAN single point with band energies (10 atoms, 6×6×6 k-mesh, bands at 4 k-points): 7 s on 4 vCPUs (AMD EPYC).", "Our DFT code, r²SCAN DFPT Γ-point phonons, permittivity and Born charges with their ground state (10 atoms, 98 k-points, 98-point k-mesh for the density and further k-points of its own for the field's response): 7 s on 16 vCPUs (AMD EPYC).", "pydefect, finite-size charge corrections, 13 runs: 1 to 3 s each on 4 vCPUs, summing to 29 s.", "Its runs, timed or not, include those on the perfect crystal, and the semilocal search for the defect's structures."]}}